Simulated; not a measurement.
{"formula": "CrNbN", "space_group": "P4/nmm", "property": "magnetic ground state among collinear orders", "method": {"name": "r²SCAN", "program": "dft", "known_error": "On metals of V to Ni other than oxides and halides in our tests, it told rightly whether a magnet has a net moment or is an antiferromagnet in 82 of 96, made strong magnets' net moments 14% too large on average, and gave moments to 13 of 22 that have no magnetic order."}, "notes": ["The moments are spins alone, and a site's is that within a sphere whose radius is about 0.4 of its atom's shortest bond.", "r²SCAN can give a metal moments that are too large, or that the real one lacks, and can choose the wrong order.", "r²SCAN puts the magnetic metals Cr, Fe and Co too low in energy beside many of their compounds, so this crystal's energy above the hull may be too high."], "caution": "Some of these results are doubtful; see the notes after them.", "structure": {"origin_choice": 2, "cell": {"a": 3.027, "c": 7.405}, "sites": [["Cr", "2c", 0.25, 0.25, 0.0894], ["Nb", "2c", 0.25, 0.25, 0.6746], ["N", "2c", 0.25, 0.25, 0.3636]], "relaxed_in": "r²SCAN", "starting_structure": "a measured one from the Crystallography Open Database"}, "values": {"magnetic_order": "antiferromagnetic", "kind_of_order_is_decided_in_this_method": true, "net_moment_μB_per_formula_unit": 0.0, "site_moments_μB": {"Cr": [1.33, -1.33], "Nb": [0.19, -0.19]}, "list_of_orders": [{"order": "the ground state's order (spins opposed in all of the Cr–Cr pairs at 2.47 Å, none at 6.47 Å and all at 6.50 Å)", "energy_meV_per_magnetic_atom": -36}, {"order": "spins opposed in all of the Cr–Cr pairs at 2.47 Å, all at 6.47 Å and all at 6.50 Å", "energy_meV_per_magnetic_atom": -29}, {"order": "no moments", "energy_meV_per_magnetic_atom": 0}]}, "ground_state": {"method": "r²SCAN", "program": "dft", "energy_above_hull_meV_per_atom": 70}, "notes_on_the_results": {"notes": ["By their coarse meshes of k-points, the list's energies can be several meV off.", "Spins are opposed in all of the Cr–Cr pairs at 2.52 Å and in none at 3.03 Å. The spins form (001) layers 1.3 to 6.1 Å apart, two up and two down. The pairs that N bridges at over 140° are Nb–N–Nb at 4.28 Å (165°), all parallel; and Cr–N–Nb at 4.33 Å (180°), all opposed.", "This is the lowest state found from 16 collinear starts. The list's distances and energies, per Cr, are from rougher runs with fewer k-points, on the structure relaxed from parallel spins. With the two compared states relaxed and with the full k-points, this state lies 50 meV per Cr below the state without moments."]}}